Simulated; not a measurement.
{"conductor": "RuAl (CsCl type)", "space_group": "Pm-3m (221)", "shape": "a free-standing wire along [111]", "atoms_in_the_bare_cut's_repeat": "Al5Ru5", "nominal_diameter_nm_at_r²SCAN's_lattice": 0.57, "series": ["The wires of RuAl (CsCl type) along [111]"], "about": "The ballistic conductance counts the channels that are open along the current, with the atoms at rest. It's the most that this perfect periodic structure could pass, with ideal contacts, and isn't a resistivity: a real line conducts far less once it's longer than a mean free path, and roughness can scatter its surface's states most.", "method": "Plane-wave PAW DFT in VASP, in r²SCAN, PBEsol and RPBE, at 450 eV, with the datasets Al and Ru_pv, about 11 Å of vacuum and no dipole correction. The structure is r²SCAN's, and in PBEsol and RPBE it's scaled evenly to that method's own bulk volume, without being relaxed again. The self-consistent run, which gives the work function, has a Gaussian smearing of 0.06 eV, and k-points that span 60 Å or more. In its fixed potential we took the bands and their slopes at 52 k-points in r²SCAN, on a mesh that is 4 times as fine near the Fermi level. Our own script then continued each level linearly across its cell of that mesh, found the chemical potential at 300 K, and averaged the number of open channels over the electrons' energies. The bulk's values are calculated likewise, along the same direction. The nominal diameter and cross-section are those of a cylinder that holds the conductor's atoms at the bulk's mean volume for an atom. The excess energy is at 0 K, over as much of the bulk crystal as its atoms make. 1 fΩ m² is 10⁻¹⁵ Ω m², and one quantum is 77.5 µS.", "structure_found_by": "Of the round cuts of about this diameter through the crystal, we took the one that breaks the fewest bonds for its girth and keeps near the formula, by a count of bonds and not by DFT. It keeps r²SCAN's bulk lattice along its axis, in the shortest repeat. PBEsol relaxed all its atoms, both as cut and from a shaken start with no symmetry. The shaken one ended no lower, to within 5 meV, so r²SCAN then relaxed the other. Longer repeats and other packings weren't searched, so it needn't be the lowest form, and a real wire might reconstruct or break up. r²SCAN's relaxation has 0.1 eV of smearing, and k-points that span 40 Å or more. With those it also tried a start with parallel moments and one with mixed signs. The cell is 0.090 eV lower with moments, so it was relaxed again with them, and the other methods start from those. Each method's final run also started from larger moments, whose state is taken, with no further relaxation, if it's over 3 meV lower. r²SCAN was also searched again with its final run's settings, from parallel and mixed moments, and the lowest settled state is taken if it's over 3 meV lower, in that method alone and with no further relaxation. Another magnetic order may be lower still.", "tests": "Our sums gave free electrons' exact conductance within 1% in one, two and three dimensions, but they can miscount at a node or a small gap, usually upwards, unless the mesh there is very fine. Several metals' bulk conductances are within about 1% of those that a second code, our DFT code, gave by another method, and CoSi's and CuAl2's within 3%. A finer mesh moved most tested bulks' by at most about 1%. In six wires, of Cu, Ru, Mo, NiAl, CoSi and NbAs, a cutoff of 600 eV, 5 Å more vacuum or denser k-points in the self-consistent run moved r²SCAN's conductance by at most 1.3%, its excess energy by 0.2% and its work function by 0.09 eV (2%). Two other settings matter more. ", "lab_check": "The conductance hasn't been checked against measurements. The work functions missed our check, on 24 clean faces of ten elements, in films of 1.5 nm or more, against Derry, Kern and Worth's recommended values (as arXiv:1902.07811 quotes them). On average r²SCAN's were 0.28 eV (5.9%) off, PBEsol's 0.20 eV (4.2%) and RPBE's 0.41 eV (8.7%), mostly too low, where our mark was 5%. Their changes between faces were 38 to 43% off, against a mark of 35%, though about 89% had the right sign.", "doubts": ["Some of these results are doubtful; see the notes after them."], "results": {"r²SCAN": {"ballistic_conductance_along": {"[111]": {"in_quanta_of_2e2_over_h": 1.47, "per_area_of_the_cross_section_per_fOhm_m2": 0.443, "the_bulk's_per_fOhm_m2": 1.39, "over_the_bulk's": 0.319, "quanta_with_the_chemical_potential_shifted_by_eV": {"-0.2": 2.07, "-0.1": 2.13, "+0.1": 1.8, "+0.2": 2.3}, "percent_in_the_up_spin": 43, "conductivity_over_the_bulk's_if_all_states_had_one_lifetime": 0.179}}, "density_of_states_at_the_chemical_potential_per_eV_and_atom_of_the_conductor": 0.423, "the_bulk's_density_of_states": 0.773, "work_function_eV": 4.37, "excess_energy_eV_per_atom": 1.624, "excess_energy_per_nominal_surface_J_m2": 2.8, "moments_in_the_atoms'_spheres_muB": {"least": -0.45, "most": 1.14, "sum": 1.85}}, "PBEsol": {"lengths_scaled_by": 0.9978, "ballistic_conductance_along": {"[111]": {"in_quanta_of_2e2_over_h": 2.3, "per_area_of_the_cross_section_per_fOhm_m2": 0.697, "the_bulk's_per_fOhm_m2": 1.39, "over_the_bulk's": 0.5, "quanta_with_the_chemical_potential_shifted_by_eV": {"-0.2": 2.21, "-0.1": 2.29, "+0.1": 1.8, "+0.2": 3.17}, "percent_in_the_up_spin": 49, "conductivity_over_the_bulk's_if_all_states_had_one_lifetime": 0.213}}, "density_of_states_at_the_chemical_potential_per_eV_and_atom_of_the_conductor": 1.06, "the_bulk's_density_of_states": 0.794, "work_function_eV": 4.47, "excess_energy_eV_per_atom": 1.668, "excess_energy_per_nominal_surface_J_m2": 2.89, "moments_in_the_atoms'_spheres_muB": {"least": -0.01, "most": 0.64, "sum": 1.47}}, "RPBE": {"lengths_scaled_by": 1.0125, "ballistic_conductance_along": {"[111]": {"in_quanta_of_2e2_over_h": 2.17, "per_area_of_the_cross_section_per_fOhm_m2": 0.639, "the_bulk's_per_fOhm_m2": 1.35, "over_the_bulk's": 0.473, "quanta_with_the_chemical_potential_shifted_by_eV": {"-0.2": 2.15, "-0.1": 2.21, "+0.1": 1.65, "+0.2": 3.1}, "percent_in_the_up_spin": 47, "conductivity_over_the_bulk's_if_all_states_had_one_lifetime": 0.215}}, "density_of_states_at_the_chemical_potential_per_eV_and_atom_of_the_conductor": 0.969, "the_bulk's_density_of_states": 0.855, "work_function_eV": 4.28, "excess_energy_eV_per_atom": 1.398, "excess_energy_per_nominal_surface_J_m2": 2.35, "moments_in_the_atoms'_spheres_muB": {"least": -0.02, "most": 0.77, "sum": 1.62}}, "PBEsol+SOC": {"no_result": "It's magnetic in PBEsol, and we added spin–orbit coupling only where there are no moments."}}, "agreement_on_the_conductance_per_area": {"[111]": {"range_across_methods_as_percent_of_their_mean": 43, "it_is": "below the bulk's in every method"}}, "inside_the_wire": {"about": "In r²SCAN. The shares of the conductance along [111] weigh each state by its projections on the atoms' spheres, which favour d orbitals.", "a_bond_joins_atoms_of_the_ideal_cut_within_A": 3.1, "percent_of_the_bulk's_bonds_lost": 46, "mean_change_in_a_bond's_length_percent": -1.1, "widest_distance_across_between_nuclei_A": 4.6, "percent_of_atoms_that_lost_a_bond": 100, "percent_of_the_conductance_on_those": 100}, "structure_in_r²SCAN": {"repeat_A": [[5.1668, 0.0, 0.0]], "currents'_directions": {"[111]": [1.0, 0.0, 0.0]}, "atoms_A": [["Al", 2.207, 4.122, 5.872], ["Ru", -0.358, 4.059, 6.16], ["Ru", 3.392, 5.066, 8.015], ["Al", 0.753, 5.058, 8.249], ["Ru", 2.196, 2.936, 8.29], ["Al", 4.751, 2.668, 8.471], ["Ru", 3.524, 1.983, 6.315], ["Al", 0.951, 1.796, 6.34], ["Ru", 1.639, 6.381, 6.453], ["Al", 4.195, 6.431, 5.984]], "their_moments_muB": [-0.01, 0.18, 1.14, -0.03, 0.36, 0.0, -0.48, 0.01, 0.65, -0.01]}, "notes_on_the_results": {"doubts": ["It has moments in r²SCAN, unlike the bulk in these runs. r²SCAN tends to overestimate a metal's moments, so they may be too large or spurious.", "In r²SCAN a start from larger moments didn't settle or gave no result."]}, "run_times": ["r²SCAN relaxation of a bulk crystal, in VASP (2 atoms): 20 s on 16 vCPUs (AMD EPYC).", "r²SCAN bands of a bulk crystal, in VASP (2 atoms): 431 s on 16 vCPUs (Intel Xeon).", "PBEsol relaxation of a bulk crystal, in VASP, 2 runs (2 atoms): 6 to 12 s each on 16 vCPUs (AMD EPYC, Intel Xeon).", "PBEsol bands of a bulk crystal, in VASP (2 atoms): 132 s on 16 vCPUs (Intel Xeon).", "RPBE relaxation of a bulk crystal, in VASP, 2 runs (2 atoms): 7 to 16 s each on 16 vCPUs (AMD EPYC).", "RPBE bands of a bulk crystal, in VASP (2 atoms): 176 s on 16 vCPUs (Intel Xeon).", "PBEsol bands with spin–orbit coupling of a bulk crystal, in VASP (2 atoms): 924 s on 16 vCPUs (AMD EPYC).", "PBEsol relaxation of a wire, in VASP, which ended unfinished, 2 runs (10 atoms): 444 to 476 s each on 16 vCPUs (AMD EPYC).", "PBEsol relaxation of a wire, in VASP, 2 runs (10 atoms): 102 to 140 s each on 16 vCPUs (AMD EPYC).", "r²SCAN relaxation of a wire, in VASP, 2 runs (10 atoms): 170 to 391 s each on 16 vCPUs (AMD EPYC, Intel Xeon).", "r²SCAN single point of a wire, in VASP, 5 runs (10 atoms): 173 to 3,148 s each on 16 vCPUs (AMD EPYC, Intel Xeon).", "r²SCAN relaxation of a wire, in VASP, which ended unfinished (10 atoms): 467 s on 16 vCPUs (Intel Xeon).", "r²SCAN bands of a wire, in VASP (10 atoms): 1,427 s on 16 vCPUs (Intel Xeon).", "r²SCAN single point of a bulk crystal, in VASP (2 atoms): 97 s on 16 vCPUs (AMD EPYC).", "PBEsol bands of a wire, in VASP (10 atoms): 938 s on 16 vCPUs (AMD EPYC).", "PBEsol single point of a wire, in VASP (10 atoms): 101 s on 16 vCPUs (AMD EPYC).", "PBEsol single point of a bulk crystal, in VASP (2 atoms): 22 s on 16 vCPUs (AMD EPYC).", "RPBE bands of a wire, in VASP (10 atoms): 442 s on 32 vCPUs (AMD EPYC).", "RPBE single point of a wire, in VASP (10 atoms): 55 s on 32 vCPUs (AMD EPYC).", "RPBE single point of a bulk crystal, in VASP (2 atoms): 40 s on 16 vCPUs (Intel Xeon)."]}